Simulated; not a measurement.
{"formula": "RbCuZrSe3", "space_group": "Cmcm", "property": "the gap and the moments in a hybrid functional", "method": {"name": "a hybrid functional, starting from the crystal as relaxed in r²SCAN+rVV10", "program": "dft", "settings": {"hybrid": "PBE0"}, "run_in": "PBE0", "as_run": ["The DFT code calculated the crystal as relaxed in r²SCAN+rVV10, with no atom moved, in PBE0, which has 25% exact exchange at every range, with the rest of exchange and correlation from PBE."], "in_general": "Bands and any moments are made self-consistent in the hybrid from the ground state's magnetic order, with atoms held and without spin–orbit coupling. The less a crystal screens, the more exact exchange it needs. In our tests against 125 nonmagnetic solids' measured gaps, HSE06 was mostly nearer where PBE0 gave under 5 eV, which averaged 0.5 too wide. PBE0 was nearer above. Beyond 6.5 eV both fell short. The DFT code gives the levels and the moments, and our own scripts find the band edges among them."}, "notes": ["The DFT code calculated the crystal as relaxed in r²SCAN+rVV10, with no atom moved, in PBE0, which has 25% exact exchange at every range, with the rest of exchange and correlation from PBE."], "structure": {"cell": {"a": 3.891, "b": 15.067, "c": 10.187}, "sites": [["Rb", "4c", 0, 0.2543, 0.25], ["Cu", "4c", 0, 0.5346, 0.25], ["Zr", "4a", 0, 0, 0], ["Se", "4c", 0, 0.9374, 0.25], ["Se", "8f", 0, 0.3791, 0.5518]], "relaxed_in": "r²SCAN+rVV10", "starting_structure": "a calculated one from the Alexandria database"}, "values": {"band_gap_by_PBE0_in_eV": 1.64}, "notes_on_the_results": {"notes": ["Band gap (PBE0): 1.64 eV, direct, at Γ. r²SCAN+rVV10's own gap is 0.48 eV, and direct."]}, "run_times": {"this_calculation": ["PBE0 single point (12 atoms, 81 k-points): 2.1 min on 16 vCPUs (Intel Xeon).", "PBE0 single point with band energies (12 atoms, 81 k-points, bands at 5 k-points): 51 s on 16 vCPUs (AMD EPYC).", "Together these used 47 vCPU-minutes."]}}